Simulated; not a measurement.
{"formula": "PdB2O4", "space_group": "I-42d", "property": "point defect", "of": {"defect": "O vacancy", "site": ["O", "8d", 0.2487, 0.25, 0.125]}, "method": {"name": "r²SCAN supercell at one k-point, searched from several starting structures in PBEsol, corrected for its size, and set against HSE06's band edges", "program": "VASP 6.6.1, with our DFT code for the band edges and the permittivity, our DFT code for the search for higher spins, and pydefect 0.10.1 for the correction", "known_error": "Seven anion vacancies' levels were 0.6 eV from measured ones on average; formation energies were 0.5 eV off for Schottky and Frenkel pairs, nearly all in halides, and a like calculation of neutral oxygen vacancies was 0.8 eV off."}, "notes": ["O₂ is taken as no richer than at 1000 K and 1 bar, and all else is at 0 K.", "In such a compound of Pd, HSE06's gap may be too wide as well as too narrow, and the levels' depths err with it. The edges' error also passes into the formation energies of charged states, and of those with a shallow or localised carrier.", "The remaining notes are on the crystal's structure and ground state.", "In our tests on compounds of Rh, Ir, Pd, Pt or Au with oxygen or a halogen, the gap in r²SCAN was typically 30 to 50% narrower than HSE06's, which may itself be too wide."], "caution": "Some of these results are doubtful; see the notes after them.", "structure": {"cell": {"a": 11.685, "c": 5.709}, "sites": [["Pd", "4a", 0, 0, 0], ["Pd", "8d", 0.4196, 0.25, 0.125], ["B", "8d", 0.9992, 0.25, 0.125], ["B", "16e", 0.1483, 0.6846, 0.4465], ["O", "8d", 0.2487, 0.25, 0.125], ["O", "8d", 0.5893, 0.25, 0.125], ["O", "16e", 0.0698, 0.6625, 0.248], ["O", "16e", 0.0736, 0.1872, 0.2913]], "relaxed_in": "r²SCAN", "starting_structure": "a measured one from the Crystallography Open Database"}, "values": {"host_band_gap_eV": 2.92, "stable_charges": null, "transition_levels": [{"charges": "+2/+1", "above_valence_band_eV": null, "below_conduction_band_eV": null}, {"charges": "+1/0", "above_valence_band_eV": null, "below_conduction_band_eV": null}], "formation_energy_with_fermi_level_at_valence_band_top_eV": {"+2": 0.85, "+1": 1.68, "0": null}, "formation_energy_with_fermi_level_in_mid_gap_eV": 3.14, "growth_for_these_energies": {"favours_the_defect": "most", "chemical_potentials_from_elements_at_0_K_eV": {"O": -1.24}, "in_equilibrium_with": ["elemental Pd", "solid B₂O₃ from the Materials Project"]}, "opposite_growth": {"chemical_potentials_from_elements_at_0_K_eV": {"O": -1.1}, "in_equilibrium_with": ["O₂ gas at 1000 K and 1 bar"], "adds_to_formation_energy_eV": 0.14}, "unpaired_electrons": {"+2": 0, "+1": 1, "0": null}}, "ground_state": {"method": "r²SCAN", "program": "our DFT code", "energy_above_hull_meV_per_atom": 0, "magnetic_order": "none"}, "notes_on_the_results": {"notes": ["Charges from +2 to 0 were calculated, in a supercell of 126 atoms whose images lie 11.7 Å apart. There, at one mean-value k-point, away from Γ, VASP relaxed nine defect structures with PBEsol, and then, with r²SCAN, the best at each charge that the defect held. A relaxation stops, often at its first step in the second functional, once it is predicted to gain under 4 meV more in the first or 8 meV in the second, and that gain is counted. One that runs out of steps may have up to 50 meV left. The size correction (after Kumagai and Oba) uses a static permittivity of 6.3 to 6.5 by axis. Of three sites it is on the one that is lowest at a charge of +2, by 0.42 and 0.96 eV in PBEsol. Its other charges were started only there, and on another site its levels may differ. Of the four sites that O has, only three were calculated.", "Aligned by the mean electrostatic potential, HSE06's valence-band top lies 1.04 eV below r²SCAN's, and its conduction-band bottom 0.71 eV above r²SCAN's, whose gap is 1.18 eV with the supercell's settings. Unless it is said below, a deep level stays put while those edges move, so its depth changes by that edge's shift.", "At a charge of +2, its 2 nearest B (at first 1.46 Å away) move about 0.45 Å outwards. At a charge of +1, with one unpaired electron and 78% of the atoms' spin on one Pd, its 2 nearest B (at first 1.46 Å away) move about 0.45 Å outwards. At a charge of 0, its 2 nearest B (at first 1.46 Å away) move about 0.2 Å outwards.", "Where a closed shell's last filled and first empty orbitals lay close in energy and were at least partly localised, our DFT code relaxed it in r²SCAN both without spin and as a triplet. For the charge of +2, where they lay 0.50 eV apart, the triplet lies 1.31 eV higher than the closed shell once the spread carriers have moved with the band edges (0.28 eV higher before). For the charge of 0, where they lay 0.42 eV apart, the triplet puts an electron into the conduction band, and so isn't counted as a state of the defect; its total energy is 0.39 eV lower than the closed shell's. With the true, wider gap the defect might hold such a triplet, so the spin at 0 is unsure in r²SCAN. No state with opposed spins and no net moment was sought.", "For the charge of 0 the higher spin is passed over only for how its spread carriers are counted. With the true, wider gap the defect might hold them otherwise than in r²SCAN, and that spin might then be the lower. So the energy at a charge of 0 turns on that, and isn't settled. That leaves the list of stable charges and the level (+1/0) unsettled.", "The following capture's numbers are only for information, and aren't settled, since its level isn't. At a charge of +2 the defect can capture an electron from the conduction-band bottom, which frees 2.10 eV. The energy that the atoms then give to phonons is uncertain, since before they move the captured carrier may lie partly in a band, so it isn't given, and nor is what follows from it. Any error in HSE06's gap passes into these energies. The electron is taken from its band's edge, though by this method it first traps itself in this crystal, by 0.31 eV, which would lower the zero-phonon line by as much.", "No run was made at a negative charge, since the search stops where PBEsol shows no level of the defect's own for more electrons, so such a state isn't ruled out.", "This method gives each carrier all of its band edge's move from r²SCAN to HSE06, or none of it, though a carrier may really take a part. Carriers that several atoms near the defect share are given none, which may leave the calculated state too low at a charge of +2. That leaves the list of stable charges and the level (+2/+1) unsettled.", "These numbers aren't settled, and are only for information. The charges that came out stable are +2, +1 and 0. With the Fermi level at the valence-band top, the formation energy came out at 4.02 eV at a charge of 0. Counted from the valence-band top, the runs put the level (+2/+1) at 0.83 eV and the level (+1/0) at 2.34 eV."]}, "run_times": {"this_property": ["Our DFT code, r²SCAN single point (42 atoms, 24 k-points): 22 s on 4 vCPUs (Intel Xeon).", "Our DFT code, HSE06 single point with band energies (42 atoms, 45 k-points, bands at 2 k-points): 4.4 min on 16 vCPUs (Intel Xeon).", "Our DFT code, r²SCAN single point with band energies (42 atoms, 45 k-points, bands at 4 k-points): 27 s on 4 vCPUs (Intel Xeon).", "Our DFT code, r²SCAN DFPT Γ-point phonons, permittivity and Born charges with their ground state (42 atoms, 81 k-points, further k-points of its own for the field's response): 5.7 min on 16 vCPUs (AMD EPYC).", "pydefect, finite-size charge corrections, 11 runs: 1 to 3 s each on 4 vCPUs (AMD EPYC), summing to 23 s.", "Our DFT code, r²SCAN relaxation of a supercell's atoms, to compare its spins, 4 runs (125 atoms, 1 k-point): from 3.3 min (3 steps) to 12 min (spin-polarised, 4 steps) on 4 vCPUs (Intel Xeon), summing to 31 min.", "Its runs, timed or not, include those on the perfect crystal, and any on an element, but not those behind its hull of competing phases."]}}